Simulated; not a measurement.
{"formula": "PbBi2S4", "space_group": "Pnma", "property": "electric field gradients and quadrupole couplings", "method": {"name": "r²SCAN+rVV10", "program": "dft", "known_error": "In our tests on 74 crystals, 83 quadrupole couplings of various elements lay typically 10% from the measured ones, and within 25% four times in five, though small ones can be far off."}, "notes": ["The gradients are for atoms at rest. Vzz is the tensor's principal value of largest size. A coupling is the size of eQVzz/h, for the isotope's tabulated quadrupole moment Q (Stone, IAEA, INDC(NDS)-0833, 2021, and for Bi arXiv:2503.19488). A site's number counts its element's sites in the structure's order. The gradients are calculated with harder PAW data than usual, which can change the gradients at elements other than Bi by about a tenth.", "Spin–orbit coupling is left out, which can move the gradients at and beside Pb and Bi. In our tests it moved some heavy elements' by next to nothing, and Bi's in Bi₂Se₃ by over half.", "The remaining notes are on the crystal's structure and ground state.", "The ground state's band edges weren't searched for again with spin–orbit coupling, so its gap with that may be too wide. The ground state's two gaps alone don't show whether spin–orbit coupling has inverted the bands.", "Without spin–orbit coupling, the gap in r²SCAN+rVV10 of a compound of Pb, Bi or Po can be far wider than the real one, as it is in PbTe and Bi₂Te₃.", "With spin–orbit coupling a gap in r²SCAN+rVV10 is usually too narrow, unless the bands are inverted, so it needn't be nearer the real one than the gap without."], "caution": "Some of these results are doubtful; see the notes after them.", "structure": {"cell": {"a": 11.846, "b": 4.062, "c": 14.552}, "sites": [["Pb", "4c", 0.2426, 0.25, 0.1532], ["Bi", "4c", 0.0699, 0.25, 0.8924], ["Bi", "4c", 0.0943, 0.25, 0.3978], ["S", "4c", 0.0146, 0.25, 0.2139], ["S", "4c", 0.0587, 0.25, 0.5904], ["S", "4c", 0.2653, 0.25, 0.8006], ["S", "4c", 0.3433, 0.25, 0.5148]], "relaxed_in": "r²SCAN+rVV10", "starting_structure": "a measured one from the Crystallography Open Database"}, "values": {"sites": {"Pb": {"Vzz_1e21_V_per_m2": -9.43, "asymmetry": 0.03}, "Bi1": {"Vzz_1e21_V_per_m2": -9.26, "asymmetry": 0.32, "Vzz_axis": "at 13° to its shortest bond (to S)", "isotope": "209Bi", "quadrupole_coupling_size_MHz": 94.4, "highest_NQR_line_MHz": 15.6}, "Bi2": {"Vzz_1e21_V_per_m2": 7.48, "asymmetry": 0.39, "Vzz_axis": "towards a neighbouring S", "isotope": "209Bi", "quadrupole_coupling_size_MHz": 76.3, "highest_NQR_line_MHz": 12.6}, "S1": {"Vzz_1e21_V_per_m2": -4.8, "asymmetry": 0.9, "isotope": "33S", "quadrupole_coupling_size_MHz": 8.05, "highest_NQR_line_MHz": 4.54}, "S2": {"Vzz_1e21_V_per_m2": -5.33, "asymmetry": 0.49, "isotope": "33S", "quadrupole_coupling_size_MHz": 8.95, "highest_NQR_line_MHz": 4.65}, "S3": {"Vzz_1e21_V_per_m2": 2.45, "asymmetry": 0.38, "isotope": "33S", "quadrupole_coupling_size_MHz": 4.12, "highest_NQR_line_MHz": 2.11}, "S4": {"Vzz_1e21_V_per_m2": -2.55, "asymmetry": 0.35, "isotope": "33S", "quadrupole_coupling_size_MHz": 4.27, "highest_NQR_line_MHz": 2.18}}}, "ground_state": {"method": "r²SCAN+rVV10", "program": "dft", "energy_above_hull_meV_per_atom": 0, "magnetic_order": "none"}, "notes_on_the_results": {"notes": ["By Löwdin's projections, Bi1's p orbital along the axis of Vzz holds 0.74 electrons, and the two across it 0.72 each on average; Bi2's p orbital along the axis of Vzz holds 0.71 electrons, and the two across it 0.72 each on average. These counts move charge from anions to cations, so they compare only between sites with like neighbours, and to about 0.03 electron. In our tests an imbalance of under 0.2 electron followed the gradient poorly.", "Where the asymmetry is near 1, Vzz's sign and axis say little.", "The remaining notes are on the crystal's structure and ground state.", "An estimate puts this formula's other structure higher. It rests on a stored DFT result in the DFT code's r²SCAN, shifted by a fit to the scale of the DFT code's r²SCAN+rVV10. Only the shift depends on a structure that a learned potential relaxed."]}, "run_times": {"this_property": ["r²SCAN+rVV10 single point with electric field gradients (28 atoms, 56 k-points, 800 eV cutoff): 54 s on 16 vCPUs (AMD EPYC).", "r²SCAN+rVV10 single point (28 atoms, 56 k-points): 21 s on 16 vCPUs (AMD EPYC).", "Together these used 20 vCPU-minutes."]}}